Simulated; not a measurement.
{"series": "A film of a polar (Pca2₁) fluorite-type crystal (111), 6 cation planes thick, at the polar bulk's lattice, between Ru(0001) electrodes, with 1 O added for each outermost cation at the top face", "what_changes": "the film", "about": "These values are gathered from the members' own records, and the series may have further members that aren't given here. A pair of members is compared in the methods that have both. The methods disagree on it if two put it in opposite orders, each by more than any stated margin, and it's otherwise too close to tell if one is within that margin. Signs are counted likewise. A percentage is null where the mean size is within the margin. Agreement between methods doesn't show that they're right.", "quantities": [{"quantity": "the electron barrier at the top electrode, with the polarisation pointing towards it, with HSE06's band edges, in eV", "methods_and_checks": ["Each is a shorted, periodic stack at 0 K, relaxed in r²SCAN+rVV10 in VASP from one domain, with interfaces that the learned potential PET-MAD proposed. The other methods are single points on that structure. The electrodes are strained onto the film, by amounts and in cells that can differ between members. An alloy is one ordered arrangement. A stack with an electrode of pure Fe, Co or Ni has collinear spin, and any other has no spin, even if it's magnetic. A barrier is the distance from the Fermi level to the film's band edge, extrapolated to its outermost cations along the straight line of the electrostatic potential at its middle's atoms, whose slope is the field. In a polar (001) fluorite that line is fitted with a tail from each face, which falls to 31% a plane, so its field is the one that the middle would have without the faces' distortions. The values with HSE06's edges are r²SCAN+rVV10's, moved by HSE06's shift of the edge in the film's bulk, so for one bulk their changes are r²SCAN+rVV10's own. These ideal interfaces miss our marks against measured ones, which are rough, oxidised and full of defects. Our 52 barriers with HSE06's edges are a mean of 0.6 eV (28%) off, counting three that we couldn't calculate as wholly wrong, and their changes between electrodes 0.47 eV (94%), with 71% of signs right. In GaN the Fermi level always came out too near the valence band, by up to 1.2 eV. In our own tests, HSE06 in the whole stack differed from its edges alone by a mean of 0.15 eV, and by up to 0.7 (25%). An electrode twice as thick moved two stacks' barriers by up to 0.07 eV (3%), and Quantum ESPRESSO matched VASP's PBEsol barriers to a mean of 0.01 eV (under 1%). Faces of nearly the same energy can have very different barriers, and the search can miss a lower one. Between HfO₂, Hf₀.₅Zr₀.₅O₂ and ZrO₂ on one electrode, beyond the usual shift between those films, 30% of the barriers differed by over 0.25 eV (14% of their mean), and the worst by 2.5 eV, which can reverse the change on switching. So such a difference may come from the face that was found, and not from the film or electrode."], "members": [{"member": "HfO₂", "note": "Its cell has 45 Å², with an electrode strained by up to 2%. The film is reconstructed at the face that the polarisation points away from, which can move a barrier by several tenths of an eV.", "HSE06's edges on r²SCAN+rVV10's line-up": 3.45}, {"member": "Hf₀.₅Zr₀.₅O₂", "note": "Its cell has 45 Å², with an electrode strained by up to 3%. The film is reconstructed at the face that the polarisation points away from, which can move a barrier by several tenths of an eV.", "HSE06's edges on r²SCAN+rVV10's line-up": 3.07}, {"member": "ZrO₂", "note": "Its cell has 46 Å², with an electrode strained by up to 3%. The film is reconstructed at the face that the polarisation points away from, which can move a barrier by several tenths of an eV.", "HSE06's edges on r²SCAN+rVV10's line-up": 2.56}]}, {"quantity": "the electron barrier at the top electrode, with the polarisation pointing towards it, in eV", "methods_and_checks": ["Each is a shorted, periodic stack at 0 K, relaxed in r²SCAN+rVV10 in VASP from one domain, with interfaces that the learned potential PET-MAD proposed. The other methods are single points on that structure. The electrodes are strained onto the film, by amounts and in cells that can differ between members. An alloy is one ordered arrangement. A stack with an electrode of pure Fe, Co or Ni has collinear spin, and any other has no spin, even if it's magnetic. A barrier is the distance from the Fermi level to the film's band edge, extrapolated to its outermost cations along the straight line of the electrostatic potential at its middle's atoms, whose slope is the field. In a polar (001) fluorite that line is fitted with a tail from each face, which falls to 31% a plane, so its field is the one that the middle would have without the faces' distortions. These ideal interfaces miss our marks against measured ones, which are rough, oxidised and full of defects. Our 52 barriers with HSE06's edges are a mean of 0.6 eV (28%) off, counting three that we couldn't calculate as wholly wrong, and their changes between electrodes 0.47 eV (94%), with 71% of signs right. In GaN the Fermi level always came out too near the valence band, by up to 1.2 eV. In our own tests, HSE06 in the whole stack differed from its edges alone by a mean of 0.15 eV, and by up to 0.7 (25%). An electrode twice as thick moved two stacks' barriers by up to 0.07 eV (3%), and Quantum ESPRESSO matched VASP's PBEsol barriers to a mean of 0.01 eV (under 1%). Faces of nearly the same energy can have very different barriers, and the search can miss a lower one. Between HfO₂, Hf₀.₅Zr₀.₅O₂ and ZrO₂ on one electrode, beyond the usual shift between those films, 30% of the barriers differed by over 0.25 eV (14% of their mean), and the worst by 2.5 eV, which can reverse the change on switching. So such a difference may come from the face that was found, and not from the film or electrode."], "members": [{"member": "HfO₂", "note": "Its cell has 45 Å², with an electrode strained by up to 2%. The film is reconstructed at the face that the polarisation points away from, which can move a barrier by several tenths of an eV.", "r²SCAN+rVV10": 3.03, "PBEsol": 2.65, "LDA": 2.56, "RPBE": 2.82, "TASK": 3.67}, {"member": "Hf₀.₅Zr₀.₅O₂", "note": "Its cell has 45 Å², with an electrode strained by up to 3%. The film is reconstructed at the face that the polarisation points away from, which can move a barrier by several tenths of an eV.", "r²SCAN+rVV10": 2.64, "PBEsol": 2.28, "LDA": 2.23, "RPBE": 2.37, "TASK": 3.13}, {"member": "ZrO₂", "note": "Its cell has 46 Å², with an electrode strained by up to 3%. The film is reconstructed at the face that the polarisation points away from, which can move a barrier by several tenths of an eV.", "r²SCAN+rVV10": 2.15, "PBEsol": 1.82, "LDA": 1.78, "RPBE": 1.9, "TASK": 2.59}], "agreement": {"all methods": {"on_each_member's_sign": {"agree": 3, "disagree": 0}, "on_each_pair's_order": {"agree": 3, "disagree": 0}}, "PBEsol against r²SCAN+rVV10": {"on_each_member's_sign": {"agree": 3, "disagree": 0}, "on_each_pair's_order": {"agree": 3, "disagree": 0}, "mean_difference": -0.357, "mean_absolute_difference_as_percent_of_the_mean_size": 13.7, "mean_absolute_difference_in_changes_between_members_as_percent_of_their_mean_size": 5.7}, "LDA against r²SCAN+rVV10": {"on_each_member's_sign": {"agree": 3, "disagree": 0}, "on_each_pair's_order": {"agree": 3, "disagree": 0}, "mean_difference": -0.417, "mean_absolute_difference_as_percent_of_the_mean_size": 16.0, "mean_absolute_difference_in_changes_between_members_as_percent_of_their_mean_size": 11.4}, "RPBE against r²SCAN+rVV10": {"on_each_member's_sign": {"agree": 3, "disagree": 0}, "on_each_pair's_order": {"agree": 3, "disagree": 0}, "mean_difference": -0.243, "mean_absolute_difference_as_percent_of_the_mean_size": 9.3, "mean_absolute_difference_in_changes_between_members_as_percent_of_their_mean_size": 6.8}, "TASK against r²SCAN+rVV10": {"on_each_member's_sign": {"agree": 3, "disagree": 0}, "on_each_pair's_order": {"agree": 3, "disagree": 0}, "mean_difference": 0.523, "mean_absolute_difference_as_percent_of_the_mean_size": 20.1, "mean_absolute_difference_in_changes_between_members_as_percent_of_their_mean_size": 22.7}}}, {"quantity": "the electron barrier at the top electrode, with the polarisation pointing away from it, with HSE06's band edges, in eV", "methods_and_checks": ["Each is a shorted, periodic stack at 0 K, relaxed in r²SCAN+rVV10 in VASP from one domain, with interfaces that the learned potential PET-MAD proposed. The other methods are single points on that structure. The electrodes are strained onto the film, by amounts and in cells that can differ between members. An alloy is one ordered arrangement. A stack with an electrode of pure Fe, Co or Ni has collinear spin, and any other has no spin, even if it's magnetic. A barrier is the distance from the Fermi level to the film's band edge, extrapolated to its outermost cations along the straight line of the electrostatic potential at its middle's atoms, whose slope is the field. In a polar (001) fluorite that line is fitted with a tail from each face, which falls to 31% a plane, so its field is the one that the middle would have without the faces' distortions. The values with HSE06's edges are r²SCAN+rVV10's, moved by HSE06's shift of the edge in the film's bulk, so for one bulk their changes are r²SCAN+rVV10's own. These ideal interfaces miss our marks against measured ones, which are rough, oxidised and full of defects. Our 52 barriers with HSE06's edges are a mean of 0.6 eV (28%) off, counting three that we couldn't calculate as wholly wrong, and their changes between electrodes 0.47 eV (94%), with 71% of signs right. In GaN the Fermi level always came out too near the valence band, by up to 1.2 eV. In our own tests, HSE06 in the whole stack differed from its edges alone by a mean of 0.15 eV, and by up to 0.7 (25%). An electrode twice as thick moved two stacks' barriers by up to 0.07 eV (3%), and Quantum ESPRESSO matched VASP's PBEsol barriers to a mean of 0.01 eV (under 1%). Faces of nearly the same energy can have very different barriers, and the search can miss a lower one. Between HfO₂, Hf₀.₅Zr₀.₅O₂ and ZrO₂ on one electrode, beyond the usual shift between those films, 30% of the barriers differed by over 0.25 eV (14% of their mean), and the worst by 2.5 eV, which can reverse the change on switching. So such a difference may come from the face that was found, and not from the film or electrode."], "members": [{"member": "HfO₂", "note": "Its cell has 45 Å², with an electrode strained by up to 2%. The film is reconstructed at the face that the polarisation points away from, which can move a barrier by several tenths of an eV.", "HSE06's edges on r²SCAN+rVV10's line-up": 3.43}, {"member": "Hf₀.₅Zr₀.₅O₂", "note": "Its cell has 45 Å², with an electrode strained by up to 3%. The film is reconstructed at the face that the polarisation points away from, which can move a barrier by several tenths of an eV.", "HSE06's edges on r²SCAN+rVV10's line-up": 3.08}, {"member": "ZrO₂", "note": "Its cell has 46 Å², with an electrode strained by up to 3%. The film is reconstructed at the face that the polarisation points away from, which can move a barrier by several tenths of an eV.", "HSE06's edges on r²SCAN+rVV10's line-up": 2.9}]}, {"quantity": "the electron barrier at the top electrode, with the polarisation pointing away from it, in eV", "methods_and_checks": ["Each is a shorted, periodic stack at 0 K, relaxed in r²SCAN+rVV10 in VASP from one domain, with interfaces that the learned potential PET-MAD proposed. The other methods are single points on that structure. The electrodes are strained onto the film, by amounts and in cells that can differ between members. An alloy is one ordered arrangement. A stack with an electrode of pure Fe, Co or Ni has collinear spin, and any other has no spin, even if it's magnetic. A barrier is the distance from the Fermi level to the film's band edge, extrapolated to its outermost cations along the straight line of the electrostatic potential at its middle's atoms, whose slope is the field. In a polar (001) fluorite that line is fitted with a tail from each face, which falls to 31% a plane, so its field is the one that the middle would have without the faces' distortions. These ideal interfaces miss our marks against measured ones, which are rough, oxidised and full of defects. Our 52 barriers with HSE06's edges are a mean of 0.6 eV (28%) off, counting three that we couldn't calculate as wholly wrong, and their changes between electrodes 0.47 eV (94%), with 71% of signs right. In GaN the Fermi level always came out too near the valence band, by up to 1.2 eV. In our own tests, HSE06 in the whole stack differed from its edges alone by a mean of 0.15 eV, and by up to 0.7 (25%). An electrode twice as thick moved two stacks' barriers by up to 0.07 eV (3%), and Quantum ESPRESSO matched VASP's PBEsol barriers to a mean of 0.01 eV (under 1%). Faces of nearly the same energy can have very different barriers, and the search can miss a lower one. Between HfO₂, Hf₀.₅Zr₀.₅O₂ and ZrO₂ on one electrode, beyond the usual shift between those films, 30% of the barriers differed by over 0.25 eV (14% of their mean), and the worst by 2.5 eV, which can reverse the change on switching. So such a difference may come from the face that was found, and not from the film or electrode."], "members": [{"member": "HfO₂", "note": "Its cell has 45 Å², with an electrode strained by up to 2%. The film is reconstructed at the face that the polarisation points away from, which can move a barrier by several tenths of an eV.", "r²SCAN+rVV10": 3.0, "PBEsol": 2.57, "LDA": 2.5, "RPBE": 2.73, "TASK": 3.65}, {"member": "Hf₀.₅Zr₀.₅O₂", "note": "Its cell has 45 Å², with an electrode strained by up to 3%. The film is reconstructed at the face that the polarisation points away from, which can move a barrier by several tenths of an eV.", "r²SCAN+rVV10": 2.65, "PBEsol": 2.25, "LDA": 2.21, "RPBE": 2.34, "TASK": 3.16}, {"member": "ZrO₂", "note": "Its cell has 46 Å², with an electrode strained by up to 3%. The film is reconstructed at the face that the polarisation points away from, which can move a barrier by several tenths of an eV.", "r²SCAN+rVV10": 2.49, "PBEsol": 2.1, "LDA": 2.07, "RPBE": 2.17, "TASK": 2.96}], "agreement": {"all methods": {"on_each_member's_sign": {"agree": 3, "disagree": 0}, "on_each_pair's_order": {"agree": 3, "disagree": 0}}, "PBEsol against r²SCAN+rVV10": {"on_each_member's_sign": {"agree": 3, "disagree": 0}, "on_each_pair's_order": {"agree": 3, "disagree": 0}, "mean_difference": -0.407, "mean_absolute_difference_as_percent_of_the_mean_size": 15.0, "mean_absolute_difference_in_changes_between_members_as_percent_of_their_mean_size": 7.8}, "LDA against r²SCAN+rVV10": {"on_each_member's_sign": {"agree": 3, "disagree": 0}, "on_each_pair's_order": {"agree": 3, "disagree": 0}, "mean_difference": -0.453, "mean_absolute_difference_as_percent_of_the_mean_size": 16.7, "mean_absolute_difference_in_changes_between_members_as_percent_of_their_mean_size": 15.7}, "RPBE against r²SCAN+rVV10": {"on_each_member's_sign": {"agree": 3, "disagree": 0}, "on_each_pair's_order": {"agree": 3, "disagree": 0}, "mean_difference": -0.3, "mean_absolute_difference_as_percent_of_the_mean_size": 11.1, "mean_absolute_difference_in_changes_between_members_as_percent_of_their_mean_size": 9.8}, "TASK against r²SCAN+rVV10": {"on_each_member's_sign": {"agree": 3, "disagree": 0}, "on_each_pair's_order": {"agree": 3, "disagree": 0}, "mean_difference": 0.543, "mean_absolute_difference_as_percent_of_the_mean_size": 20.0, "mean_absolute_difference_in_changes_between_members_as_percent_of_their_mean_size": 35.3}}}, {"quantity": "the upward polarisation in the film's middle, as a share of the bulk's at the same strain, after relaxing from the upward state", "methods_and_checks": ["Each is a shorted, periodic stack at 0 K, relaxed in r²SCAN+rVV10 in VASP from one domain, with interfaces that the learned potential PET-MAD proposed. The other methods are single points on that structure. The electrodes are strained onto the film, by amounts and in cells that can differ between members. An alloy is one ordered arrangement. A stack with an electrode of pure Fe, Co or Ni has collinear spin, and any other has no spin, even if it's magnetic. The barriers' changes on switching also miss our mark. Eight are a mean of 0.7 eV (130%) from measured ones, which is worse than guessing no change. SrRuO₃'s screening length on BaTiO₃ is 2.1 and 3.4 times two measured ones. An electrode twice as thick moved two stacks' changes by 0.05 eV (14 and 10%). Faces of nearly the same energy can have very different barriers, and the search can miss a lower one. Between HfO₂, Hf₀.₅Zr₀.₅O₂ and ZrO₂ on one electrode, beyond the usual shift between those films, 30% of the barriers differed by over 0.25 eV (14% of their mean), and the worst by 2.5 eV, which can reverse the change on switching. So such a difference may come from the face that was found, and not from the film or electrode."], "members": [{"member": "HfO₂", "note": "Its cell has 45 Å², with an electrode strained by up to 2%. The film is reconstructed at the face that the polarisation points away from, which can move a barrier by several tenths of an eV.", "r²SCAN+rVV10": 1.24}, {"member": "Hf₀.₅Zr₀.₅O₂", "note": "Its cell has 45 Å², with an electrode strained by up to 3%. The film is reconstructed at the face that the polarisation points away from, which can move a barrier by several tenths of an eV.", "r²SCAN+rVV10": 1.24}, {"member": "ZrO₂", "note": "Its cell has 46 Å², with an electrode strained by up to 3%. The film is reconstructed at the face that the polarisation points away from, which can move a barrier by several tenths of an eV.", "r²SCAN+rVV10": 1.18}]}, {"quantity": "the downward polarisation in the film's middle, as a share of the bulk's at the same strain, after relaxing from the downward state", "methods_and_checks": ["Each is a shorted, periodic stack at 0 K, relaxed in r²SCAN+rVV10 in VASP from one domain, with interfaces that the learned potential PET-MAD proposed. The other methods are single points on that structure. The electrodes are strained onto the film, by amounts and in cells that can differ between members. An alloy is one ordered arrangement. A stack with an electrode of pure Fe, Co or Ni has collinear spin, and any other has no spin, even if it's magnetic. The barriers' changes on switching also miss our mark. Eight are a mean of 0.7 eV (130%) from measured ones, which is worse than guessing no change. SrRuO₃'s screening length on BaTiO₃ is 2.1 and 3.4 times two measured ones. An electrode twice as thick moved two stacks' changes by 0.05 eV (14 and 10%). Faces of nearly the same energy can have very different barriers, and the search can miss a lower one. Between HfO₂, Hf₀.₅Zr₀.₅O₂ and ZrO₂ on one electrode, beyond the usual shift between those films, 30% of the barriers differed by over 0.25 eV (14% of their mean), and the worst by 2.5 eV, which can reverse the change on switching. So such a difference may come from the face that was found, and not from the film or electrode."], "members": [{"member": "HfO₂", "note": "Its cell has 45 Å², with an electrode strained by up to 2%. The film is reconstructed at the face that the polarisation points away from, which can move a barrier by several tenths of an eV.", "r²SCAN+rVV10": 0.75}, {"member": "Hf₀.₅Zr₀.₅O₂", "note": "Its cell has 45 Å², with an electrode strained by up to 3%. The film is reconstructed at the face that the polarisation points away from, which can move a barrier by several tenths of an eV.", "r²SCAN+rVV10": 0.74}, {"member": "ZrO₂", "note": "Its cell has 46 Å², with an electrode strained by up to 3%. The film is reconstructed at the face that the polarisation points away from, which can move a barrier by several tenths of an eV.", "r²SCAN+rVV10": 0.73}]}, {"quantity": "the top electrode's electron barrier with the polarisation pointing away from it, less that with it pointing towards it, in eV", "methods_and_checks": ["Each is a shorted, periodic stack at 0 K, relaxed in r²SCAN+rVV10 in VASP from one domain, with interfaces that the learned potential PET-MAD proposed. The other methods are single points on that structure. The electrodes are strained onto the film, by amounts and in cells that can differ between members. An alloy is one ordered arrangement. A stack with an electrode of pure Fe, Co or Ni has collinear spin, and any other has no spin, even if it's magnetic. A barrier is the distance from the Fermi level to the film's band edge, extrapolated to its outermost cations along the straight line of the electrostatic potential at its middle's atoms, whose slope is the field. In a polar (001) fluorite that line is fitted with a tail from each face, which falls to 31% a plane, so its field is the one that the middle would have without the faces' distortions. A cubic electrode on a perovskite starts from one registry in both polarities, and otherwise each polarity has its own lowest interfaces. A change in their bonding can outweigh the imperfect screening, and reverse the sign. The barriers' changes on switching also miss our mark. Eight are a mean of 0.7 eV (130%) from measured ones, which is worse than guessing no change. SrRuO₃'s screening length on BaTiO₃ is 2.1 and 3.4 times two measured ones. An electrode twice as thick moved two stacks' changes by 0.05 eV (14 and 10%). Faces of nearly the same energy can have very different barriers, and the search can miss a lower one. Between HfO₂, Hf₀.₅Zr₀.₅O₂ and ZrO₂ on one electrode, beyond the usual shift between those films, 30% of the barriers differed by over 0.25 eV (14% of their mean), and the worst by 2.5 eV, which can reverse the change on switching. So such a difference may come from the face that was found, and not from the film or electrode."], "members": [{"member": "HfO₂", "note": "Its cell has 45 Å², with an electrode strained by up to 2%. The film is reconstructed at the face that the polarisation points away from, which can move a barrier by several tenths of an eV."}, {"member": "Hf₀.₅Zr₀.₅O₂", "note": "Its cell has 45 Å², with an electrode strained by up to 3%. The film is reconstructed at the face that the polarisation points away from, which can move a barrier by several tenths of an eV.", "r²SCAN+rVV10": 0.01}, {"member": "ZrO₂", "note": "Its cell has 46 Å², with an electrode strained by up to 3%. The film is reconstructed at the face that the polarisation points away from, which can move a barrier by several tenths of an eV."}]}, {"quantity": "the top electrode's effective screening length, in Å", "methods_and_checks": ["Each is a shorted, periodic stack at 0 K, relaxed in r²SCAN+rVV10 in VASP from one domain, with interfaces that the learned potential PET-MAD proposed. The other methods are single points on that structure. The electrodes are strained onto the film, by amounts and in cells that can differ between members. An alloy is one ordered arrangement. A stack with an electrode of pure Fe, Co or Ni has collinear spin, and any other has no spin, even if it's magnetic. A barrier is the distance from the Fermi level to the film's band edge, extrapolated to its outermost cations along the straight line of the electrostatic potential at its middle's atoms, whose slope is the field. In a polar (001) fluorite that line is fitted with a tail from each face, which falls to 31% a plane, so its field is the one that the middle would have without the faces' distortions. The effective screening length is ε₀ times the barrier's change on switching, over the displacement field's. A cubic electrode on a perovskite starts from one registry in both polarities, and otherwise each polarity has its own lowest interfaces. A change in their bonding can outweigh the imperfect screening, and reverse the sign. The barriers' changes on switching also miss our mark. Eight are a mean of 0.7 eV (130%) from measured ones, which is worse than guessing no change. SrRuO₃'s screening length on BaTiO₃ is 2.1 and 3.4 times two measured ones. An electrode twice as thick moved two stacks' changes by 0.05 eV (14 and 10%). Faces of nearly the same energy can have very different barriers, and the search can miss a lower one. Between HfO₂, Hf₀.₅Zr₀.₅O₂ and ZrO₂ on one electrode, beyond the usual shift between those films, 30% of the barriers differed by over 0.25 eV (14% of their mean), and the worst by 2.5 eV, which can reverse the change on switching. So such a difference may come from the face that was found, and not from the film or electrode."], "members": [{"member": "HfO₂", "note": "Its cell has 45 Å², with an electrode strained by up to 2%. The film is reconstructed at the face that the polarisation points away from, which can move a barrier by several tenths of an eV."}, {"member": "Hf₀.₅Zr₀.₅O₂", "note": "Its cell has 45 Å², with an electrode strained by up to 3%. The film is reconstructed at the face that the polarisation points away from, which can move a barrier by several tenths of an eV.", "r²SCAN+rVV10": 0.002}, {"member": "ZrO₂", "note": "Its cell has 46 Å², with an electrode strained by up to 3%. The film is reconstructed at the face that the polarisation points away from, which can move a barrier by several tenths of an eV."}]}, {"quantity": "the built-in voltage, as the top's electron barrier less the bottom's at no displacement field, in V", "methods_and_checks": ["Each is a shorted, periodic stack at 0 K, relaxed in r²SCAN+rVV10 in VASP from one domain, with interfaces that the learned potential PET-MAD proposed. The other methods are single points on that structure. The electrodes are strained onto the film, by amounts and in cells that can differ between members. An alloy is one ordered arrangement. A stack with an electrode of pure Fe, Co or Ni has collinear spin, and any other has no spin, even if it's magnetic. A barrier is the distance from the Fermi level to the film's band edge, extrapolated to its outermost cations along the straight line of the electrostatic potential at its middle's atoms, whose slope is the field. In a polar (001) fluorite that line is fitted with a tail from each face, which falls to 31% a plane, so its field is the one that the middle would have without the faces' distortions. The four built-in voltages that we checked against measurements were a mean of 1.3 V (about 190%) off, and two had the wrong sign. Faces of nearly the same energy can have very different barriers, and the search can miss a lower one. Between HfO₂, Hf₀.₅Zr₀.₅O₂ and ZrO₂ on one electrode, beyond the usual shift between those films, 30% of the barriers differed by over 0.25 eV (14% of their mean), and the worst by 2.5 eV, which can reverse the change on switching. So such a difference may come from the face that was found, and not from the film or electrode."], "members": [{"member": "HfO₂", "note": "Its cell has 45 Å², with an electrode strained by up to 2%. The film is reconstructed at the face that the polarisation points away from, which can move a barrier by several tenths of an eV.", "r²SCAN+rVV10": 0.75, "PBEsol": 0.62, "LDA": 0.63, "RPBE": 0.66, "TASK": 0.88}, {"member": "Hf₀.₅Zr₀.₅O₂", "note": "Its cell has 45 Å², with an electrode strained by up to 3%. The film is reconstructed at the face that the polarisation points away from, which can move a barrier by several tenths of an eV.", "r²SCAN+rVV10": 0.66, "PBEsol": 0.54, "LDA": 0.55, "RPBE": 0.57, "TASK": 0.78}, {"member": "ZrO₂", "note": "Its cell has 46 Å², with an electrode strained by up to 3%. The film is reconstructed at the face that the polarisation points away from, which can move a barrier by several tenths of an eV.", "r²SCAN+rVV10": 0.54, "PBEsol": 0.43, "LDA": 0.45, "RPBE": 0.45, "TASK": 0.66}], "agreement": {"all methods": {"on_each_member's_sign": {"agree": 3, "disagree": 0}, "on_each_pair's_order": {"agree": 3, "disagree": 0}}, "PBEsol against r²SCAN+rVV10": {"on_each_member's_sign": {"agree": 3, "disagree": 0}, "on_each_pair's_order": {"agree": 3, "disagree": 0}, "mean_difference": -0.12, "mean_absolute_difference_as_percent_of_the_mean_size": 18.5, "mean_absolute_difference_in_changes_between_members_as_percent_of_their_mean_size": 9.5}, "LDA against r²SCAN+rVV10": {"on_each_member's_sign": {"agree": 3, "disagree": 0}, "on_each_pair's_order": {"agree": 3, "disagree": 0}, "mean_difference": -0.107, "mean_absolute_difference_as_percent_of_the_mean_size": 16.4, "mean_absolute_difference_in_changes_between_members_as_percent_of_their_mean_size": 14.3}, "RPBE against r²SCAN+rVV10": {"on_each_member's_sign": {"agree": 3, "disagree": 0}, "on_each_pair's_order": {"agree": 3, "disagree": 0}, "mean_absolute_difference_as_percent_of_the_mean_size": 13.8, "mean_absolute_difference_in_changes_between_members_as_percent_of_their_mean_size": 0.0}, "TASK against r²SCAN+rVV10": {"on_each_member's_sign": {"agree": 3, "disagree": 0}, "on_each_pair's_order": {"agree": 3, "disagree": 0}, "mean_difference": 0.123, "mean_absolute_difference_as_percent_of_the_mean_size": 19.0, "mean_absolute_difference_in_changes_between_members_as_percent_of_their_mean_size": 4.8}}}, {"quantity": "the energy polarised upwards less downwards, in J/m²", "methods_and_checks": ["Each is a shorted, periodic stack at 0 K, relaxed in r²SCAN+rVV10 in VASP from one domain, with interfaces that the learned potential PET-MAD proposed. The other methods are single points on that structure. The electrodes are strained onto the film, by amounts and in cells that can differ between members. An alloy is one ordered arrangement. A stack with an electrode of pure Fe, Co or Ni has collinear spin, and any other has no spin, even if it's magnetic. These energies have no measured values to be checked against. Faces of nearly the same energy can have very different barriers, and the search can miss a lower one. Between HfO₂, Hf₀.₅Zr₀.₅O₂ and ZrO₂ on one electrode, beyond the usual shift between those films, 30% of the barriers differed by over 0.25 eV (14% of their mean), and the worst by 2.5 eV, which can reverse the change on switching. So such a difference may come from the face that was found, and not from the film or electrode."], "members": [{"member": "HfO₂", "note": "Its cell has 45 Å², with an electrode strained by up to 2%. The film is reconstructed at the face that the polarisation points away from, which can move a barrier by several tenths of an eV.", "r²SCAN+rVV10": -0.62, "PBEsol": -0.48, "LDA": -0.49, "RPBE": -0.52}, {"member": "Hf₀.₅Zr₀.₅O₂", "note": "Its cell has 45 Å², with an electrode strained by up to 3%. The film is reconstructed at the face that the polarisation points away from, which can move a barrier by several tenths of an eV.", "r²SCAN+rVV10": -0.62, "PBEsol": -0.48, "LDA": -0.49, "RPBE": -0.49}, {"member": "ZrO₂", "note": "Its cell has 46 Å², with an electrode strained by up to 3%. The film is reconstructed at the face that the polarisation points away from, which can move a barrier by several tenths of an eV.", "r²SCAN+rVV10": -0.52, "PBEsol": -0.39, "LDA": -0.43, "RPBE": -0.35}], "agreement": {"all methods": {"on_each_member's_sign": {"agree": 3, "disagree": 0}, "on_each_pair's_order": {"agree": 2, "disagree": 0, "too_close_to_tell": 1}}, "PBEsol against r²SCAN+rVV10": {"on_each_member's_sign": {"agree": 3, "disagree": 0}, "on_each_pair's_order": {"agree": 2, "disagree": 0, "too_close_to_tell": 1}, "mean_difference": 0.137, "mean_absolute_difference_as_percent_of_the_mean_size": 23.3, "mean_absolute_difference_in_changes_between_members_as_percent_of_their_mean_size": 10.0}, "LDA against r²SCAN+rVV10": {"on_each_member's_sign": {"agree": 3, "disagree": 0}, "on_each_pair's_order": {"agree": 2, "disagree": 0, "too_close_to_tell": 1}, "mean_difference": 0.117, "mean_absolute_difference_as_percent_of_the_mean_size": 19.9, "mean_absolute_difference_in_changes_between_members_as_percent_of_their_mean_size": 40.0}, "RPBE against r²SCAN+rVV10": {"on_each_member's_sign": {"agree": 3, "disagree": 0}, "on_each_pair's_order": {"agree": 2, "disagree": 0, "too_close_to_tell": 1}, "mean_difference": 0.133, "mean_absolute_difference_as_percent_of_the_mean_size": 22.7, "mean_absolute_difference_in_changes_between_members_as_percent_of_their_mean_size": 70.0}}}, {"quantity": "the energy of the change, with the film polarised upwards, in eV for each atom or OH added, removed or replaced, against the gases' molecules", "methods_and_checks": ["Each is a shorted, periodic stack at 0 K, relaxed in r²SCAN+rVV10 in VASP from one domain, with interfaces that the learned potential PET-MAD proposed. The other methods are single points on that structure. The electrodes are strained onto the film, by amounts and in cells that can differ between members. An alloy is one ordered arrangement. A stack with an electrode of pure Fe, Co or Ni has collinear spin, and any other has no spin, even if it's magnetic. These energies have no measured values to be checked against. Faces of nearly the same energy can have very different barriers, and the search can miss a lower one. Between HfO₂, Hf₀.₅Zr₀.₅O₂ and ZrO₂ on one electrode, beyond the usual shift between those films, 30% of the barriers differed by over 0.25 eV (14% of their mean), and the worst by 2.5 eV, which can reverse the change on switching. So such a difference may come from the face that was found, and not from the film or electrode."], "members": [{"member": "HfO₂", "note": "Its cell has 45 Å², with an electrode strained by up to 2%. The film is reconstructed at the face that the polarisation points away from, which can move a barrier by several tenths of an eV.", "r²SCAN+rVV10": -2.77, "PBEsol": -2.57, "LDA": -2.96, "RPBE": -2.16}, {"member": "Hf₀.₅Zr₀.₅O₂", "note": "Its cell has 45 Å², with an electrode strained by up to 3%. The film is reconstructed at the face that the polarisation points away from, which can move a barrier by several tenths of an eV.", "r²SCAN+rVV10": -2.74, "PBEsol": -2.55, "LDA": -2.94, "RPBE": -2.15}, {"member": "ZrO₂", "note": "Its cell has 46 Å², with an electrode strained by up to 3%. The film is reconstructed at the face that the polarisation points away from, which can move a barrier by several tenths of an eV.", "r²SCAN+rVV10": -2.72, "PBEsol": -2.53, "LDA": -2.93, "RPBE": -2.1}], "agreement": {"all methods": {"on_each_member's_sign": {"agree": 3, "disagree": 0}, "on_each_pair's_order": {"agree": 0, "disagree": 0, "too_close_to_tell": 3}}, "PBEsol against r²SCAN+rVV10": {"on_each_member's_sign": {"agree": 3, "disagree": 0}, "on_each_pair's_order": {"agree": 0, "disagree": 0, "too_close_to_tell": 3}, "mean_difference": 0.193, "mean_absolute_difference_as_percent_of_the_mean_size": 7.0, "mean_absolute_difference_in_changes_between_members_as_percent_of_their_mean_size": null}, "LDA against r²SCAN+rVV10": {"on_each_member's_sign": {"agree": 3, "disagree": 0}, "on_each_pair's_order": {"agree": 0, "disagree": 0, "too_close_to_tell": 3}, "mean_difference": -0.2, "mean_absolute_difference_as_percent_of_the_mean_size": 7.3, "mean_absolute_difference_in_changes_between_members_as_percent_of_their_mean_size": null}, "RPBE against r²SCAN+rVV10": {"on_each_member's_sign": {"agree": 3, "disagree": 0}, "on_each_pair's_order": {"agree": 0, "disagree": 0, "too_close_to_tell": 3}, "mean_difference": 0.607, "mean_absolute_difference_as_percent_of_the_mean_size": 22.1, "mean_absolute_difference_in_changes_between_members_as_percent_of_their_mean_size": null}}}, {"quantity": "the energy of the change, with the film polarised downwards, in eV for each atom or OH added, removed or replaced, against the gases' molecules", "methods_and_checks": ["Each is a shorted, periodic stack at 0 K, relaxed in r²SCAN+rVV10 in VASP from one domain, with interfaces that the learned potential PET-MAD proposed. The other methods are single points on that structure. The electrodes are strained onto the film, by amounts and in cells that can differ between members. An alloy is one ordered arrangement. A stack with an electrode of pure Fe, Co or Ni has collinear spin, and any other has no spin, even if it's magnetic. These energies have no measured values to be checked against. Faces of nearly the same energy can have very different barriers, and the search can miss a lower one. Between HfO₂, Hf₀.₅Zr₀.₅O₂ and ZrO₂ on one electrode, beyond the usual shift between those films, 30% of the barriers differed by over 0.25 eV (14% of their mean), and the worst by 2.5 eV, which can reverse the change on switching. So such a difference may come from the face that was found, and not from the film or electrode."], "members": [{"member": "HfO₂", "note": "Its cell has 45 Å², with an electrode strained by up to 2%. The film is reconstructed at the face that the polarisation points away from, which can move a barrier by several tenths of an eV.", "r²SCAN+rVV10": -2.33, "PBEsol": -2.23, "LDA": -2.62, "RPBE": -1.8}, {"member": "Hf₀.₅Zr₀.₅O₂", "note": "Its cell has 45 Å², with an electrode strained by up to 3%. The film is reconstructed at the face that the polarisation points away from, which can move a barrier by several tenths of an eV.", "r²SCAN+rVV10": -2.31, "PBEsol": -2.21, "LDA": -2.59, "RPBE": -1.81}, {"member": "ZrO₂", "note": "Its cell has 46 Å², with an electrode strained by up to 3%. The film is reconstructed at the face that the polarisation points away from, which can move a barrier by several tenths of an eV.", "r²SCAN+rVV10": -2.35, "PBEsol": -2.25, "LDA": -2.63, "RPBE": -1.85}], "agreement": {"all methods": {"on_each_member's_sign": {"agree": 3, "disagree": 0}, "on_each_pair's_order": {"agree": 0, "disagree": 0, "too_close_to_tell": 3}}, "PBEsol against r²SCAN+rVV10": {"on_each_member's_sign": {"agree": 3, "disagree": 0}, "on_each_pair's_order": {"agree": 0, "disagree": 0, "too_close_to_tell": 3}, "mean_difference": 0.1, "mean_absolute_difference_as_percent_of_the_mean_size": 4.3, "mean_absolute_difference_in_changes_between_members_as_percent_of_their_mean_size": null}, "LDA against r²SCAN+rVV10": {"on_each_member's_sign": {"agree": 3, "disagree": 0}, "on_each_pair's_order": {"agree": 0, "disagree": 0, "too_close_to_tell": 3}, "mean_difference": -0.283, "mean_absolute_difference_as_percent_of_the_mean_size": 12.2, "mean_absolute_difference_in_changes_between_members_as_percent_of_their_mean_size": null}, "RPBE against r²SCAN+rVV10": {"on_each_member's_sign": {"agree": 3, "disagree": 0}, "on_each_pair's_order": {"agree": 0, "disagree": 0, "too_close_to_tell": 3}, "mean_difference": 0.51, "mean_absolute_difference_as_percent_of_the_mean_size": 21.9, "mean_absolute_difference_in_changes_between_members_as_percent_of_their_mean_size": null}}}]}